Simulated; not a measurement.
{"formula": "Cu3PO4", "space_group": "P-3m1", "property": "phonon spectrum", "method": {"name": "harmonic phonons by finite displacements in r²SCAN", "program": "The DFT code for the forces and phonopy 4.13 for the interpolation, with our own scripts for the force constants and sums", "known_error": "In our tests of r²SCAN on insulators without moments, the highest optical frequency at Γ, without any longitudinal shift, was typically 1.3% from the measured one (91 crystals) and the entropy at 298 K 1.2% (62), with nine in ten within about 6 and 4%, but one soft polar mode was 30% too low."}, "notes": ["The force constants are from frozen waves at 4 distinct wavevectors, on a superlattice that is at least 10 Å across.", "The LO–TO splitting is from Born charges and ε∞ found by perturbation theory with r²SCAN.", "The optical frequencies at Γ are without the shift of the longitudinal modes.", "The sums over the modes are given whether or not the crystal survives to each temperature, and leave out anharmonicity and thermal expansion.", "An instability between the calculated wavevectors could be missed, as could a weak one to a uniform strain.", "The Debye temperature is that of a Debye spectrum with the same mean frequency, and can lie far from the usual one, which rests on the sound waves.", "Wavevectors q are in the reciprocal axes of the conventional cell.", "The remaining notes are on the crystal's structure and ground state.", "r²SCAN binds monovalent Cu in oxides too weakly against divalent Cu and the metal, by about 0.1 eV for each Cu atom in our test against measurement. So it makes Cu₂O unstable against CuO and Cu, though the real one is stable.", "r²SCAN puts Cu's and Ag's filled d levels too high, so such a compound's gap is typically 0.8 to 1.5 eV too narrow, and can close."], "caution": "Some of these results are doubtful; see the notes after them.", "structure": {"cell": {"a": 6.308, "c": 5.272}, "sites": [["Cu", "6i", 0.1332, 0.8668, 0.2343], ["P", "2d", "1/3", "2/3", 0.8076], ["O", "2d", "1/3", "2/3", 0.0991], ["O", "6i", 0.2018, 0.7982, 0.6999]], "relaxed_in": "r²SCAN", "starting_structure": "a calculated one from the Open Quantum Materials Database"}, "values": {"has_imaginary_modes": null, "highest_frequency_cm-1": 1084, "optical_frequencies_at_gamma_cm-1": [6, 6, 66, 66, 71, 71, 78, 79, 89, 89, 92, 101, 101, 103, 145, 145, 149, 151, 151, 191, 191, 333, 358, 363, 363, 364, 364, 394, 394, 414, 414, 532, 541, 547, 547, 564, 564, 941, 948, 978, 978, 995, 995, 1018, 1037], "highest_longitudinal_frequency_at_gamma_cm-1": 1084, "frequencies_at_zone_boundary_cm-1": {"M": [27, 33, 41, 44, 55, 61, 66, 79, 86, 92, 92, 94, 112, 112, 123, 134, 147, 164, 171, 174, 175, 185, 210, 215, 264, 268, 272, 288, 350, 364, 401, 416, 422, 430, 541, 542, 560, 566, 575, 580, 943, 945, 975, 978, 996, 1024, 1025, 1082], "A": [28, 28, 34, 34, 52, 52, 66, 77, 77, 77, 87, 101, 101, 102, 110, 110, 129, 129, 150, 150, 150, 159, 189, 199, 339, 353, 355, 355, 360, 360, 392, 392, 430, 430, 546, 546, 553, 553, 559, 559, 946, 946, 977, 977, 989, 989, 1021, 1066], "L": [33, 45, 54, 54, 56, 64, 75, 75, 87, 93, 97, 100, 109, 109, 122, 136, 151, 172, 173, 174, 180, 181, 210, 214, 233, 269, 280, 284, 353, 363, 409, 418, 429, 436, 538, 545, 564, 570, 572, 573, 944, 945, 978, 988, 996, 998, 1039, 1040]}, "dispersion_cm-1": {"(ζ, 0, 0)": {"ζ = 0": [0, 0, 0, 6, 6, 66, 67, 71, 71, 78, 79, 89, 92, 101, 101, 103, 121, 145, 149, 151, 151, 156, 191, 191, 333, 358, 363, 364, 364, 377, 394, 394, 414, 421, 532, 541, 547, 558, 564, 564, 941, 948, 978, 978, 995, 1018, 1037, 1084], "ζ = 1/4*": [13, 19, 35, 41, 57, 60, 69, 71, 81, 85, 89, 90, 100, 101, 109, 134, 139, 146, 148, 157, 165, 171, 187, 190, 303, 314, 327, 338, 354, 363, 400, 411, 419, 426, 536, 543, 553, 559, 572, 574, 941, 947, 975, 978, 997, 1020, 1032, 1083], "ζ = 1/2": [27, 33, 41, 44, 55, 61, 66, 79, 86, 92, 92, 94, 112, 112, 123, 134, 147, 164, 171, 174, 175, 185, 210, 215, 264, 268, 272, 288, 350, 364, 401, 416, 422, 430, 541, 542, 560, 566, 575, 580, 943, 945, 975, 978, 996, 1024, 1025, 1082]}, "(ζ, ζ, 0)": {"ζ = 0": [0, 0, 0, 6, 6, 66, 67, 71, 71, 78, 79, 89, 92, 101, 101, 103, 121, 145, 149, 151, 151, 156, 191, 191, 333, 358, 363, 364, 364, 377, 394, 394, 414, 421, 532, 541, 547, 558, 564, 564, 941, 948, 978, 978, 995, 1018, 1037, 1084], "ζ = 1/3*": [32, 32, 47, 56, 56, 76, 76, 83, 89, 89, 111, 118, 118, 124, 124, 129, 142, 151, 151, 171, 174, 184, 196, 196, 288, 288, 298, 301, 301, 324, 406, 420, 420, 433, 544, 544, 553, 575, 578, 578, 944, 944, 971, 992, 992, 1025, 1025, 1076], "ζ = 1/2": [27, 33, 41, 44, 55, 61, 66, 79, 86, 92, 92, 94, 112, 112, 123, 134, 147, 164, 171, 174, 175, 185, 210, 215, 264, 268, 272, 288, 350, 364, 401, 416, 422, 430, 541, 542, 560, 566, 575, 580, 943, 945, 975, 978, 996, 1024, 1025, 1082]}, "(0, 0, ζ)": {"ζ = 0": [0, 0, 0, 6, 6, 66, 66, 71, 71, 78, 79, 89, 89, 92, 101, 101, 145, 145, 149, 151, 151, 167, 191, 201, 333, 358, 363, 363, 364, 364, 394, 394, 414, 414, 541, 547, 547, 554, 564, 564, 942, 948, 978, 978, 995, 995, 1018, 1063], "ζ = 1/4*": [17, 17, 26, 26, 50, 58, 58, 71, 75, 75, 85, 93, 93, 98, 107, 107, 139, 139, 149, 150, 150, 164, 190, 200, 336, 356, 358, 358, 364, 364, 391, 391, 423, 423, 542, 549, 549, 551, 562, 562, 943, 948, 977, 977, 992, 992, 1019, 1065], "ζ = 1/2": [28, 28, 34, 34, 52, 52, 66, 77, 77, 77, 87, 101, 101, 102, 110, 110, 129, 129, 150, 150, 150, 159, 189, 199, 339, 353, 355, 355, 360, 360, 392, 392, 430, 430, 546, 546, 553, 553, 559, 559, 946, 946, 977, 977, 989, 989, 1021, 1066]}}, "density_of_states": {"bin_width_cm-1": 100, "percent_of_modes": [24, 25, 6, 9, 8, 12, 0, 0, 0, 11, 6]}, "mean_frequency_cm-1": 364, "mean_frequency_by_element_cm-1": {"Cu": 125, "P": 617, "O": 481}, "debye_temperature_of_the_mean_frequency_K": 699, "widest_gap_cm-1": 361, "branch_groups": [{"branches": 24, "range_cm-1": [0, 215], "kinetic_energy_percent": {"Cu": 68, "O": 26}}, {"branches": 6, "range_cm-1": [233, 377], "kinetic_energy_percent": {"O": 69, "Cu": 22}}, {"branches": 4, "range_cm-1": [391, 436], "kinetic_energy_percent": {"O": 94}}, {"branches": 6, "range_cm-1": [532, 580], "kinetic_energy_percent": {"O": 73, "P": 25}}, {"branches": 2, "range_cm-1": [941, 948], "kinetic_energy_percent": {"O": 99}}, {"branches": 6, "range_cm-1": [971, 1084], "kinetic_energy_percent": {"O": 59, "P": 41}}], "zero_point_energy_meV_per_atom": 67.8, "vibrational_free_energy_meV_per_atom": {"50 K": 67, "100 K": 63, "200 K": 48, "298 K": 24, "600 K": -83, "1000 K": -280}, "vibrational_entropy_J_per_K_mol_atoms": {"50 K": 4.2, "100 K": 10.2, "200 K": 19.5, "298 K": 26.4, "600 K": 41.0, "1000 K": 53.0}, "isochoric_heat_capacity_J_per_K_mol_atoms": {"50 K": 6.3, "100 K": 10.9, "200 K": 15.9, "298 K": 18.8, "600 K": 22.6, "1000 K": 24.0}, "isochoric_specific_heat_at_298_K_J_per_g_K": 0.526, "mean_on_site_force_constant_N_per_m": {"Cu": 91, "P": 932, "O": 311}, "rms_displacement_along_one_axis_at_298_K_Å": null, "rms_displacement_along_one_axis_at_0_K_Å": null, "rms_displacement_by_axis_at_298_K_Å": null}, "ground_state": {"method": "r²SCAN", "program": "dft", "energy_above_hull_meV_per_atom": 98, "magnetic_order": "none"}, "notes_on_the_results": {"notes": ["No mode is imaginary at the wavevectors that were calculated. Between them the interpolation dips to 8i cm⁻¹ in a few modes, which is probably its own error. Calculated directly at q = (1/8, 0, 0), where it gave 7i, the lowest mode is 4 cm⁻¹.", "The mode of 6 cm⁻¹ at Γ is within the calculation's noise of zero, and so might be imaginary.", "The zone's boundary is listed only where a wave doubles the cell. The softest mode there has 78% of its kinetic energy on Cu and 15% on O, and moves the atoms mostly along c. Cu moves furthest.", "The displacements are unsettled and may be far off, and the sums at 50 to 200 K are less sure than the rest, since they rest on the longest waves, which the interpolation makes too soft.", "The dispersion's lines are in the reciprocal axes of the conventional cell, and run from Γ up to the wave that doubles the primitive cell. A point with * is interpolated, which is least sure for the lowest branches, and can make a real mode imaginary. At ζ = 0 the longitudinal modes have their shift for that direction. Here the interpolation may well make the lowest modes too soft."]}, "run_times": {"this_property": ["r²SCAN single point, 2 runs (16 atoms): 25 s (384 k-points) and 40 s (400 k-points) on 4 vCPUs (AMD EPYC).", "r²SCAN single point, 60 runs: from 26 s (16 atoms, 384 k-points) to 11 min (128 atoms, 50 k-points) on 16 vCPUs (AMD EPYC), summing to 2.9 h.", "r²SCAN DFPT permittivity and Born charges with their ground state (16 atoms, 150 k-points, further k-points of its own for the field's response): 31 s on 16 vCPUs (AMD EPYC).", "phonopy, phonon spectrum and thermal properties from given force constants (16 atoms): 6 s on 4 vCPUs (AMD EPYC).", "phonopy, phonon density of states from given force constants (16 atoms): 4 s on 4 vCPUs (AMD EPYC).", "phonopy, phonon dispersion from given force constants (16 atoms): 2 s on 4 vCPUs (AMD EPYC).", "Together these used 47 vCPU-hours."]}}